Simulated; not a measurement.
{"formula": "FeCo2B", "space_group": "Pnma", "property": "surface energy and work function", "of": {"face": "(1 1 0)", "termination": "CoB, with FeCo at 0.40 Å beneath it as cut"}, "method": {"name": "r²SCAN on a slab", "program": "dft", "known_error": "In our r²SCAN tests on four faces of Fe and Ni, work functions were 0.25 to 1.0 eV too low, and Fe's mean surface energy matched measurement; other magnets' are untested."}, "notes": ["The slab was started in the crystal's magnetic order, and no other was tried at the face.", "The surface stress is rough: in our test on one face of a metal, it went from 0.8 to 1.9 N/m with the mesh and the thickness.", "The moments are sizes, for each element's outermost atoms, however deep those lie. Each is within a sphere whose radius is about 0.4 of its atom's shortest bond, so a change in that bond at the face changes the value by that alone.", "The cut breaks 26.9 Fe–Co (2.44 to 2.82 Å), 21.5 Co–Co (2.43 to 2.76 Å), 16.1 Co–B (2.02 to 2.26 Å), 5.4 Fe–B (2.14 Å) and 5.4 Fe–Fe (2.86 Å) bonds per nm², for the two new faces together.", "The slab is bare and stoichiometric. A learned potential (PET-OMat) chose its cut and starting positions, from which r²SCAN relaxed it. A reconstruction may have been missed, and no other thickness was tried.", "The remaining notes are on the crystal's structure and ground state.", "r²SCAN puts the magnetic metals Cr, Fe and Co too low in energy beside many of their compounds, so one that has been made can seem unstable, most of all where that element is among its competing phases.", "r²SCAN can give a metal moments that are too large, or that the real one lacks, and can choose the wrong order."], "values": {"surface_energy_J_per_m2": 2.51, "work_function_eV": 4.87, "tensile_surface_stress_averaged_over_directions_N_per_m": 2.4, "outer_atoms_move_out_from_slab_middle_A": {"B": -0.07, "Co": -0.15}, "moment_within_spheres_of_topmost_atoms_μB": {"Co": 1.77, "Fe": 3.07}, "their_moment_within_spheres_in_the_crystal_μB": {"Co": 1.51, "Fe": 2.79}}, "structure": {"cell": {"a": 5.256, "b": 6.523, "c": 4.44}, "sites": [["Fe", "4c", 0.0196, 0.25, 0.1226], ["Co", "8d", 0.1785, 0.0523, 0.656], ["B", "4c", 0.3886, 0.25, 0.9203]], "relaxed_in": "r²SCAN", "starting_structure": "a calculated one from the Materials Project", "slab": {"atoms": 48, "thickness_A": 12.3, "surface_cell": {"a": 4.44, "b": 8.38, "gamma": 90.0}}}, "ground_state": {"method": "r²SCAN", "program": "dft", "energy_above_hull_meV_per_atom": 74, "magnetic_order": "ferromagnetic"}, "run_times": {"this_property": ["The learned potential PET-OMat, first guess at the structure, which DFT may not use (16 atoms): 10 s on 4 vCPUs (Intel Xeon).", "The learned potential PET-OMat, screening and relaxations of candidate slabs, 3 runs (at most 96 atoms): from 41 s (1 face) to 2.9 min (13 faces) on 16 vCPUs, summing to 4.2 min.", "r²SCAN relaxation in a fixed cell, 3 runs (spin-polarised, cell with vacuum): from 75 s (32 atoms, 54 k-points, 6 steps) to 2.5 min (48 atoms, 45 k-points, 5 steps) on 16 vCPUs, summing to 5.1 min.", "r²SCAN single point, 4 runs (spin-polarised): from 46 s (16 atoms, 1,521 k-points) to 2.2 min (48 atoms, 91 k-points, cell with vacuum) on 16 vCPUs (AMD EPYC), summing to 6.3 min.", "r²SCAN single point, 2 runs (16 atoms, spin-polarised): 4.3 min (1,456 k-points) and 6.0 min (1,430 k-points) on 4 vCPUs (Intel Xeon).", "Together these used 4.9 vCPU-hours.", "These runs were for 3 cuts of its faces together."]}}